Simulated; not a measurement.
{"formula": "Rh3P2", "space_group": "P-4m2", "property": "shifts of the vibrations at Γ with pressure", "method": {"name": "harmonic modes at Γ, from force constants by perturbation theory in r²SCAN, in cells with 2% less and more volume, with the shape and atoms relaxed", "program": "The DFT code, with our own scripts for the modes and their slopes", "known_error": "In our only test on a metal, Sb, the slope was nearly twice the measured one, while in 14 insulators without moments, half of 62 measured slopes, all under 10 cm⁻¹ per GPa, were met within 0.4."}, "notes": ["A Grüneisen parameter is −d ln ν/d ln V, and a slope is that times the frequency over the bulk modulus, both at zero pressure and 0 K.", "In our tests, two codes' Grüneisen parameters differed by up to 0.15 for lines above 170 cm⁻¹, and mostly by up to 0.4 for those from 90 to 150, and none under 90 was compared. For a line near 90 cm⁻¹ that pressure softens fast, they were −5.9 and −4.4.", "In our tests on 20 non-magnetic metals in r²SCAN, 1.5 times the k-points along each axis changed the highest line's Grüneisen parameter by 3% or less in 18, and by 10 and 14% in the other two.", "The k-points can move a metal's low modes far: in our tests a denser mesh raised one by half in one metal, and made a large imaginary one real in another."], "caution": "Some of these results are doubtful; see the notes after them.", "structure": {"cell": {"a": 3.344, "c": 6.207}, "sites": [["Rh", "1a", 0, 0, 0], ["Rh", "2g", 0, 0.5, 0.3683], ["P", "2g", 0, 0.5, 0.7442]], "relaxed_in": "r²SCAN", "starting_structure": "a calculated one from the Materials Project"}, "values": {"highest_mode_slope_cm-1_per_GPa": 2.3, "highest_mode_gruneisen_parameter": 1.2, "least_gruneisen_parameter_of_modes_from_50_cm-1": 1.2, "modes": [{"frequency_cm-1": 103, "symmetry": "E", "allowed_in": "Raman and infrared", "gruneisen_parameter": 6.8, "slope_cm-1_per_GPa": 3.2, "kinetic_energy_and_motion": "Rh 90%"}, {"frequency_cm-1": 159, "symmetry": "E", "allowed_in": "Raman and infrared", "gruneisen_parameter": 4.0, "slope_cm-1_per_GPa": 3.0, "kinetic_energy_and_motion": "P 89%; stretches Rh–P"}, {"frequency_cm-1": 170, "symmetry": "E", "allowed_in": "Raman and infrared", "gruneisen_parameter": 2.26, "slope_cm-1_per_GPa": 1.8, "kinetic_energy_and_motion": "Rh 97%"}, {"frequency_cm-1": 225, "symmetry": "A1", "allowed_in": "Raman", "gruneisen_parameter": 1.72, "slope_cm-1_per_GPa": 1.8, "kinetic_energy_and_motion": "Rh 100%"}, {"frequency_cm-1": 234, "symmetry": "B2", "allowed_in": "Raman and infrared", "gruneisen_parameter": 1.91, "slope_cm-1_per_GPa": 2.0, "kinetic_energy_and_motion": "Rh 100%"}, {"frequency_cm-1": 312, "symmetry": "E", "allowed_in": "Raman and infrared", "gruneisen_parameter": 2.69, "slope_cm-1_per_GPa": 3.8, "kinetic_energy_and_motion": "P 81%, Rh 19%; stretches Rh–P"}, {"frequency_cm-1": 358, "symmetry": "B2", "allowed_in": "Raman and infrared", "gruneisen_parameter": 1.43, "slope_cm-1_per_GPa": 2.3, "kinetic_energy_and_motion": "P 83%, Rh 17%; stretches Rh–P"}, {"frequency_cm-1": 415, "symmetry": "A1", "allowed_in": "Raman", "gruneisen_parameter": 1.2, "slope_cm-1_per_GPa": 2.3, "kinetic_energy_and_motion": "P 100%; stretches Rh–P"}], "bulk_modulus_GPa": 219, "percent_change_of_axes_for_1_percent_of_volume": {"a": 0.44, "c": 0.12}}, "ground_state": {"method": "r²SCAN", "program": "dft", "energy_above_hull_meV_per_atom": 67, "magnetic_order": "none"}, "notes_on_the_results": {"notes": ["If it's really a metal, free electrons largely hide the infrared lines.", "Its harmonic spectrum, by frozen waves, has a mode of 51i cm⁻¹ at M, so the crystal may distort at 0 K, and all of this is for the undistorted structure."]}, "run_times": {"this_property": ["r²SCAN relaxation in a fixed cell, 5 runs (5 atoms, 1,210 k-points): from 18 s (2 steps) to 33 s (4 steps) on 4 vCPUs (AMD EPYC), summing to 2.0 min.", "r²SCAN DFPT Γ-point phonons with their ground state, 3 runs (5 atoms, 1,210 k-points): 3.3 to 3.7 min each on 16 vCPUs (AMD EPYC), summing to 11 min.", "Together these used 3.0 vCPU-hours."]}}